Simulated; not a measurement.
{"formula": "MnAu3", "space_group": "I4/mmm", "property": "Bader charges", "method": {"name": "r²SCAN, with Bader's analysis of the density", "program": "our DFT code", "known_error": "In our tests on over 100 crystals, our DFT code's and VASP's mean charges of an element differed by 0.01 e in the median, and by about 0.3 e at most, in perchlorates, where our DFT code's match a calculation with all the electrons."}, "notes": ["A Bader charge is not an oxidation state: in a salt it's usually smaller, and in an alloy it also counts how the atoms share the space.", "Our own script averages the atoms' charges, and gives any maximum of the density on a bond between two like atoms of a non-metal or metalloid to those atoms.", "Electrons between the atoms, as in an electride, count as an atom's unless the density has a maximum there.", "The values leave out spin–orbit coupling.", "The remaining notes are on the crystal's structure and ground state.", "r²SCAN can give a metal moments that are too large, or that the real one lacks, and can choose the wrong order."], "structure": {"cell": {"a": 4.094, "c": 16.212}, "sites": [["Mn", "4e", 0, 0, 0.1271], ["Au", "4c", 0, 0.5, 0], ["Au", "4d", 0, 0.5, 0.25], ["Au", "4e", 0, 0, 0.3764]], "relaxed_in": "r²SCAN", "starting_structure": "a calculated one from the Alexandria database"}, "values": {"mean_charges_e": {"Mn": 1.08, "Au": -0.36}, "mean_basin_volumes_Å3": {"Mn": 11.2, "Au": 18.9}}, "ground_state": {"method": "r²SCAN", "program": "our DFT code", "energy_above_hull_meV_per_atom": 20, "magnetic_order": "antiferromagnetic"}, "notes_on_the_results": {"notes": ["The remaining notes are on the crystal's structure and ground state.", "Another structure of this formula, one from OQMD in space group Pmmn, lies 10 meV per atom below the crystal."]}, "run_times": {"this_property": ["Our DFT code, r²SCAN single point with Bader charges (16 atoms, 324 k-points, spin-polarised): 31 s on 16 vCPUs (Intel Xeon)."]}}